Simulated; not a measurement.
{"formula": "BP", "space_group": "F-43m", "property": "a dopant's or impurity's charge states, levels and formation energy", "of": {"defect": "C on B's site"}, "series": ["Guests on B's site in BP (F-43m)", "C on B's site in different crystals"], "results": {"r²SCAN": {"method": {"name": "r²SCAN supercell at one k-point, searched from several starting structures in PBEsol, corrected for its size, and set against HSE06's band edges, with the energies of the states that are stable or nearly so from a larger supercell of 128 atoms at four k-points", "program": "VASP 6.6.1 for the supercells and the alignment of the band edges, and our DFT code for the host's permittivities, gap in HSE06 and competing phases, with our own scripts for the search, the relaxations and the size correction", "known_error": "As it's run here, 16 levels of single donors were 0.12 eV from measured ones on average, or 39% of their mean depth. It gave no value for 4 more, which may be the harder ones. The tests of the method as it's run here weren't blind: the calculation, and our rules for which values count, were refined after results on those cases had been seen, though nothing was fitted to them. With earlier builds and no larger supercell, a blind test missed our pass mark on 20 donors, whose depths were 0.15 eV from measured ones on average (75% of the mean depth). Formation energies were checked only for 8 interstitial 3d metals in Si, and were 0.43 eV (16%) from measured ones on average, and mostly too low.", "formation_energies": "They are VASP's, all raised by 0.01 eV, which is our DFT code's difference from it on single points at a charge of +1, each with its own elements. That is because VASP's PAW files here are lighter."}, "values": {"host_band_gap_in_HSE06_eV": 1.96, "stable_charges": [1, 0], "further_charges_may_be_stable": true, "transition_levels": [{"charges": "+1/0", "above_valence_band_eV": 1.88, "below_conduction_band_eV": 0.08, "kind": "probably a shallow donor"}], "formation_energy_with_fermi_level_at_valence_band_top_eV": {"+1": 0.32, "0": 2.21}, "formation_energy_with_fermi_level_in_mid_gap_eV": 1.3, "growth_for_these_energies": {"favours_the_defect": "most", "chemical_potentials_from_elements_at_0_K_eV": {"C": 0.0, "B": -0.96}, "in_equilibrium_with": ["elemental C", "elemental P"]}, "unpaired_electrons": {"+1": 0, "0": 1}}, "bader_charges": {"method": "Bader's partition of r²SCAN's density in our DFT code, on VASP's structures and spins, in units of e. They are usually much smaller than formal charges.", "by_the_cell's_charge": {"+1": {"guest": -1.5, "atom_that_it_replaces": 0.67, "nearest_neighbours": [{"element": "P", "count": 4, "mean_charge": -0.18, "in_the_perfect_crystal": -0.67}]}, "0": {"guest": -1.4, "atom_that_it_replaces": 0.67, "nearest_neighbours": [{"element": "P", "count": 4, "mean_charge": -0.25, "in_the_perfect_crystal": -0.67}]}}}, "second_code": {"method": "Our DFT code repeated the stable states in r²SCAN as single points on VASP's structures and spins, with its own PAW files and its own energies of the elements. It then searched each for a lower electronic state, with the spin free and the atoms held. The structures, the band edges, any change in a larger supercell and any hydrogen-like estimate are taken from the first calculation, so those aren't checked.", "levels_above_valence_band": {"(+1/0)": {"VASP_eV": 1.88, "dft_eV": 1.9, "difference_as_percent_of_the_gap": 0.9}}, "formation_energy_from_the_elements_in_mid_gap": {"VASP_eV": 2.26, "dft_eV": 2.27, "difference_as_percent": 0.6}, "search_by_charge": {"+1": "It found no state more than 0.05 eV lower.", "0": "It found no state more than 0.05 eV lower."}}}, "HSE06": {"method": {"name": "HSE06 supercell at one k-point, with the atoms relaxed from where r²SCAN left them after a search in PBEsol, and corrected for its size, with r²SCAN's changes of energy in a larger supercell of 128 atoms at four k-points", "program": "Our DFT code, after the semilocal runs in VASP 6.6.1, with our own scripts for the search, the relaxations and the size correction", "known_error": "As it's run here, 19 levels of single donors were 0.10 eV from measured ones on average, or 32% of their mean depth. It gave no value for 1 more, which may be the harder ones. The tests of the method as it's run here weren't blind: the calculation, and our rules for which values count, were refined after results on those cases had been seen, though nothing was fitted to them. With an earlier build of VASP, no larger supercell and the atoms held, a blind test missed our pass mark on 20 donors, whose depths were 0.13 eV from measured ones on average (59% of the mean depth)."}, "values": {"stable_charges": null, "transition_levels": null}}, "DD-RSH-CAM": {"method": {"name": "DD-RSH-CAM supercell at one k-point, with the atoms relaxed from where r²SCAN left them after a search in PBEsol, and corrected for its size, with r²SCAN's changes of energy in a larger supercell of 128 atoms at four k-points", "program": "Our DFT code, after the semilocal runs in VASP 6.6.1, with our own scripts for the search, the relaxations and the size correction", "known_error": "As it's run here, 20 levels of single donors were 0.15 eV from measured ones on average, or 50% of their mean depth, and mostly too deep. The tests of the method as it's run here weren't blind: the calculation, and our rules for which values count, were refined after results on those cases had been seen, though nothing was fitted to them. With an earlier build of VASP, no larger supercell and the atoms held, a blind test missed our pass mark on 17 donors, whose depths were 0.19 eV from measured ones on average (79% of the mean depth)."}, "values": {"stable_charges": null, "transition_levels": null}}}, "agreement": "This defect has settled charges or levels only in r²SCAN, so no other functional confirms them.", "formation_energy_from_the_elements_in_mid_gap": {"about": "The guest comes from its element at 0 K, and any atom that it replaces returns to its own, so no compound limits their chemical potentials. The Fermi level is in the middle of HSE06's gap, and each method has its own lowest charge there. The elements have r²SCAN's structures and magnetic orders in each method, but for weak moments and moves worth under 0.05 eV, and any change that r²SCAN found in a larger supercell is added in each. Unless it's noted otherwise, the r²SCAN and rev-vdW-DF2 values are VASP's, shifted by our DFT code's difference from it on single points in r²SCAN. The HSE06 value comes from the same code and supercells as its levels, with no dispersion forces. The rev-vdW-DF2 value comes from single points in VASP on r²SCAN's structures and spins, at each charge within 0.5 eV of the lowest in r²SCAN. HSE06's and rev-vdW-DF2's formation energies haven't been checked against measurements.", "r²SCAN": {"program": "VASP, shifted towards our DFT code", "charge": 1, "energy_eV": 2.27}, "HSE06": {"no_value": "It isn't settled in this method."}, "rev-vdW-DF2": {"program": "VASP, shifted towards our DFT code", "charge": 1, "energy_eV": 2.21}, "agreement": {"on_the_sign": "they agree", "spread_eV": 0.06, "spread_as_percent_of_the_mean_size": 3}}, "explaining_quantities": {"about": "These are for the first supercell, and the charges that came out stable, except those whose energy is only an estimate. Each functional relaxes from the last one's structure, and stops once it's predicted to gain under 8 meV more (16 in r²SCAN, after its first step), so distances may be a few hundredths of an Å off its own minimum, or still the last one's. One k-point can split bonds that should be equal, by as much as 6% for a soft centre in a narrow gap, and so a splitting of that size doesn't show a real distortion. A guest's move off its site may be false too. Orbitals are Kohn–Sham ones at the supercell's one k-point, which misses the band edges, and count from that functional's own valence-band top with no correction for the cell's charge, so they aren't transition levels. The nearest atoms needn't all be bonded.", "host_band_edges_on_r²SCAN's_structure_with_the_mean_potentials_aligned": {"r²SCAN": {"valence_band_top_eV": 0.0, "conduction_band_bottom_eV": 1.44}, "HSE06": {"valence_band_top_eV": -0.38, "conduction_band_bottom_eV": 1.58}}, "host_static_permittivity_in_r²SCAN_principal_values": [8.8, 8.8, 8.8], "r²SCAN": {"moments_and_shares": "within VASP's atomic spheres", "nearest_atoms_of_the_replaced_atom_Å": {"P": [1.96, 1.96, 1.97, 1.97]}, "by_charge": {"+1": {"no_atom_moved_in_this_functional": true, "nearest_atoms_Å": {"P": [1.93, 1.94, 1.94, 1.94]}, "guest_off_its_site_Å": 0.01, "largest_move_of_a_host_atom_Å": 0.03, "the_cell's_moment_μB": 0, "highest_filled_orbital": {"eV": -0.4, "percent_on_the_guest": 1}, "lowest_empty_orbital": {"eV": 1.69, "percent_on_the_guest": 18}}, "0": {"no_atom_moved_in_this_functional": true, "nearest_atoms_Å": {"P": [1.94, 1.94, 1.95, 1.95]}, "guest_off_its_site_Å": 0.01, "largest_move_of_a_host_atom_Å": 0.03, "the_cell's_moment_μB": 1, "moment_on_the_guest_μB": 0.08, "highest_filled_orbital": {"eV": 1.56, "percent_on_the_guest": 19}, "lowest_empty_orbital": {"eV": 1.86, "percent_on_the_guest": 14}}}}, "HSE06": {"moments_and_shares": "Hirshfeld's and Voronoi's, in our DFT code", "nearest_atoms_of_the_replaced_atom_Å": {"P": [1.96, 1.96, 1.97, 1.97]}, "by_charge": {"+1": {"is_settled": false, "no_atom_moved_in_this_functional": true, "nearest_atoms_Å": {"P": [1.93, 1.94, 1.94, 1.94]}, "guest_off_its_site_Å": 0.01, "largest_move_of_a_host_atom_Å": 0.03, "the_cell's_moment_μB": 0, "highest_filled_orbital": {"eV": -0.48, "percent_on_the_guest": 1}, "lowest_empty_orbital": {"eV": 2.28, "percent_on_the_guest": 7}}, "0": {"is_settled": false, "no_atom_moved_in_this_functional": true, "nearest_atoms_Å": {"P": [1.94, 1.94, 1.95, 1.95]}, "guest_off_its_site_Å": 0.01, "largest_move_of_a_host_atom_Å": 0.03, "the_cell's_moment_μB": 1, "moment_on_the_guest_μB": 0.09, "highest_filled_orbital": {"eV": 1.81, "percent_on_the_guest": 9}, "lowest_empty_orbital": {"eV": 2.41, "percent_on_the_guest": 6}}}}, "DD-RSH-CAM": {"moments_and_shares": "Hirshfeld's and Voronoi's, in our DFT code", "nearest_atoms_of_the_replaced_atom_Å": {"P": [1.96, 1.96, 1.97, 1.97]}, "by_charge": {"+1": {"is_settled": false, "no_atom_moved_in_this_functional": true, "nearest_atoms_Å": {"P": [1.93, 1.94, 1.94, 1.94]}, "guest_off_its_site_Å": 0.01, "largest_move_of_a_host_atom_Å": 0.03, "the_cell's_moment_μB": 0, "highest_filled_orbital": {"eV": -0.47, "percent_on_the_guest": 1}, "lowest_empty_orbital": {"eV": 2.27, "percent_on_the_guest": 7}}, "0": {"is_settled": false, "no_atom_moved_in_this_functional": true, "nearest_atoms_Å": {"P": [1.94, 1.94, 1.95, 1.95]}, "guest_off_its_site_Å": 0.01, "largest_move_of_a_host_atom_Å": 0.03, "the_cell's_moment_μB": 1, "moment_on_the_guest_μB": 0.08, "highest_filled_orbital": {"eV": 1.67, "percent_on_the_guest": 8}, "lowest_empty_orbital": {"eV": 2.39, "percent_on_the_guest": 5}}}}}, "structure": {"host": {"relaxed_in": "r²SCAN", "relaxed_by": "our DFT code", "cell": {"a": 4.536}, "sites": [["B", "4a", 0, 0, 0], ["P", "4c", 0.25, 0.25, 0.25]], "starting_structure": "a measured one from the Crystallography Open Database"}, "defect_in_r²SCAN": {"supercell_vectors_Å": [[-6.804, 0.0, 6.804], [0.0, 6.804, 6.804], [-6.804, 6.804, 0.0]], "the_16_nearest_atoms_from_the_guest_by_charge_Å": {"+1": [["P", 1.11, 1.12, 1.12], ["P", -1.12, -1.11, 1.12], ["P", 1.12, -1.12, -1.12], ["P", -1.12, 1.12, -1.12], ["B", 2.26, 0.01, -2.25], ["B", 0.01, 2.26, -2.25], ["B", -0.02, -2.26, -2.25], ["B", -2.26, -0.01, -2.25], ["B", -2.26, -2.26, 0.0], ["B", 2.26, 2.26, 0.0], ["B", 2.26, -2.26, 0.03], ["B", 2.26, -0.02, 2.27], ["B", -2.27, 2.26, 0.03], ["B", -0.02, 2.26, 2.27], ["B", -2.26, 0.02, 2.27], ["B", 0.01, -2.26, 2.27]], "0": [["P", -1.12, 1.12, -1.12], ["P", 1.12, -1.12, -1.12], ["P", 1.14, 1.14, 1.1], ["P", -1.14, -1.14, 1.1], ["B", 2.26, 0.01, -2.25], ["B", 0.01, 2.26, -2.25], ["B", -0.01, -2.26, -2.25], ["B", -2.26, -0.01, -2.25], ["B", -0.01, 2.26, 2.26], ["B", 0.01, -2.26, 2.26], ["B", -2.26, 2.26, 0.03], ["B", 2.26, -2.26, 0.03], ["B", 2.26, 2.26, 0.01], ["B", -2.26, 0.01, 2.27], ["B", 2.26, -0.01, 2.27], ["B", -2.26, -2.26, 0.01]]}}}, "notes": {"on all the methods": ["Charges from +1 to −1 were calculated, in a supercell of 54 atoms whose images lie 9.6 Å apart. There, at one mean-value k-point, away from Γ, VASP relaxed 18 defect structures with PBEsol, and then, with r²SCAN, the best at each charge that the defect held. A relaxation stops, often at its first step in the second functional, once it is predicted to gain under 4 meV more in the first or 8 meV in the second (16 after its first step), and that gain is counted. One that runs out of steps may have up to 50 meV left. The size correction (after Kumagai and Oba) uses a static permittivity of 8.8. Of the structures in PBEsol, 8 began from random distortions, at charges of +1 and 0. Where PBEsol left other forms near the best there, the lowest few were relaxed in r²SCAN too. That stage found no clearly lower state that is counted.", "Every value leaves out spin–orbit coupling, which in r²SCAN hardly changes the host's gap.", "The host was relaxed with its symmetry kept. On a coarser k-mesh that both codes took, VASP's gap with the supercell's PAW files differs from our DFT code's in HSE06 by −0.009 eV (−0.5%), and in DD-RSH-CAM by +0.012 eV (+0.6%).", "DD-RSH-CAM's share of exact exchange comes from the electronic permittivity in r²SCAN, and wasn't made self-consistent. Fitted to the screening in the random-phase approximation on r²SCAN's bands, its inverse range is 1.42 Å⁻¹.", "The search can still miss a lower structure. In 91 settled defects of a random sample, twelve further random starting structures at each charge that they held lowered the least energy at some Fermi level by over 0.1 eV in 11, in r²SCAN's first supercell. The median of those falls was 0.4 eV (17% of the gap), and the largest 1.9 eV. Counting unstable charges too, 27 of 424 states fell by over 0.1 eV. This record's values include no such further random structures.", "To scale any error here, 0.1 eV is 5.1% of this crystal's gap in HSE06. The tests and other runs of ours that the methods' notes cite mostly used earlier builds of the programs."], "on r²SCAN": ["Aligned by the mean electrostatic potential, HSE06's valence-band top lies 0.38 eV below r²SCAN's, and its conduction-band bottom 0.14 eV above r²SCAN's, whose gap is 1.44 eV with the supercell's settings. Unless it is said below, a deep level stays put while those edges move, so its depth changes by that edge's shift.", "With r²SCAN, VASP also relaxed the states that are stable or nearly so in a larger supercell, of 128 atoms whose images lie 12.8 Å apart, and corrected them likewise. That changed their energies by −0.04 eV at +1 and −0.09 eV at 0. In that cell they and the perfect crystal were last relaxed with four k-points in place of one, which by itself changed their energies by up to 0.01 eV, except that a state with a trapped or a widely spread carrier kept one, and takes that change from a state without it. The results include those changes, while the structures are the first cell's. Any other charge takes the change of the nearest one that was repeated. Counting from the valence-band top, the first cell alone gave (+1/0) shallow, about 0.055 eV from the conduction-band bottom by a hydrogen-like model.", "At a charge of 0 the electron has a wide orbital made of the band's own states, so that electron's energy is counted from the conduction-band bottom, and moves with it from r²SCAN to HSE06.", "At a charge of +1, it has 4 P at 1.94 Å, where B had 4 P at 1.96 Å. At a charge of 0, with one unpaired electron and 54% of the atoms' spin on one C and two P, it has 4 P at 1.95 Å, where B had 4 P at 1.96 Å.", "At a charge of −1 the extra electrons spread widely from each of the search's usual starting structures that settled in PBEsol, whose conduction band lies too low. So four distorted starting structures were relaxed again at a k-point where that band lies 0.20 eV higher. None gave a settled structure with those electrons localised in the gap. A DX centre isn't ruled out.", "With the Fermi level at the valence-band top, the formation energy is 4.70 eV at a charge of −1. By these runs that charge is never stable, and in a larger cell the defect may not keep it.", "The level (+1/0) is probably shallow, since nearly all of its depth is the correction for the cell's size.", "The chemical potentials rest on energies at 0 K in r²SCAN, by our DFT code, of the elements, the host and any competing phases, each relaxed within its symmetry and searched for lower magnetic states in small cells. Those phases were picked from lists of known and predicted crystals by earlier calculations and learned potentials' estimates, so one may have been missed. Unmeasured cells that seem to be only the host with a little of the guest weren't counted.", "Only the nearest neighbours are listed, so longer bonds may be left out."], "on HSE06": ["Our DFT code then relaxed the perfect cell and three of the defect's structures in HSE06, on the same lattice. The perfect cell's atoms hardly moved. The valence-band top is the perfect cell's highest level, moved by HSE06's step from its k-point to the true top, and the gap of 2.0 eV is HSE06's by our DFT code.", "At each structure's end our DFT code searched for a lower electronic state, with the net spin free. The atoms were held in that search, so it can miss a state that is lower only once they have moved. For the states that count it found none more than 0.03 eV lower.", "With r²SCAN, VASP also relaxed the states that are stable or nearly so in a larger supercell, of 128 atoms whose images lie 12.8 Å apart, and corrected them likewise. That changed their energies by −0.04 eV at +1 and −0.09 eV at 0. In that cell they and the perfect crystal were last relaxed with four k-points in place of one, which by itself changed their energies by up to 0.01 eV, except that a state with a trapped or a widely spread carrier kept one, and takes that change from a state without it. HSE06 wasn't run in that cell, and its energies at those charges are given the same changes. Any other charge takes the change of the nearest one that was repeated.", "Its levels in HSE06 aren't settled, since at a charge of 0 a carrier has a wide orbital, which in so small a cell gains up to 0.2 eV too much by exchange with itself.", "Counting from the valence-band top, the study from r²SCAN's energies, in the same gap, has (+1/0) at 1.88 eV.", "These further numbers aren't settled. By HSE06's own states, at +1, 0 and −1, (+1/0) lies 0.17 eV below the conduction-band bottom. The energy of so spread an electron depends on the cell. At its one k-point, the perfect crystal's lowest empty level lies 0.60 eV above the conduction-band bottom, and the electron gains up to 0.21 eV by exchange with itself."], "on DD-RSH-CAM": ["Our DFT code then relaxed the perfect cell and three of the defect's structures in DD-RSH-CAM, on the same lattice. The perfect cell's atoms hardly moved. The valence-band top is the perfect cell's highest level, moved by DD-RSH-CAM's step from its k-point to the true top, and the gap of 2.0 eV is DD-RSH-CAM's by our DFT code. DD-RSH-CAM's share of exact exchange falls from 100% at short range to 11% at long range, which is the inverse of the crystal's electronic permittivity, and is half way between at 0.3 Å.", "At each structure's end our DFT code searched for a lower electronic state, with the net spin free. The atoms were held in that search, so it can miss a state that is lower only once they have moved. For the states that count it found none more than 0.03 eV lower.", "With r²SCAN, VASP also relaxed the states that are stable or nearly so in a larger supercell, of 128 atoms whose images lie 12.8 Å apart, and corrected them likewise. That changed their energies by −0.04 eV at +1 and −0.09 eV at 0. In that cell they and the perfect crystal were last relaxed with four k-points in place of one, which by itself changed their energies by up to 0.01 eV, except that a state with a trapped or a widely spread carrier kept one, and takes that change from a state without it. DD-RSH-CAM wasn't run in that cell, and its energies at those charges are given the same changes. Any other charge takes the change of the nearest one that was repeated.", "Its levels in DD-RSH-CAM aren't settled, since at a charge of 0 a carrier has a wide orbital, which in so small a cell gains up to 0.2 eV too much by exchange with itself.", "Counting from the valence-band top, the study from r²SCAN's energies, in HSE06's gap of 2.0 eV, has (+1/0) at 1.88 eV. That puts (+1/0) 0.08 eV below HSE06's conduction-band bottom.", "These further numbers aren't settled. By DD-RSH-CAM's own states, at +1, 0 and −1, (+1/0) lies 0.24 eV below the conduction-band bottom. The energy of so spread an electron depends on the cell. At its one k-point, the perfect crystal's lowest empty level lies 0.59 eV above the conduction-band bottom, and the electron gains up to 0.25 eV by exchange with itself."]}, "run_times": ["HSE06 single point, with a search for lower states, in our DFT code (54 atoms): 9 s on one H200.", "HSE06 relaxation, with a search for lower states, in our DFT code (54 atoms): 8 s on one H200.", "HSE06 band edges of the host in our DFT code (2 atoms): 10 s on 16 vCPUs (Intel Xeon).", "HSE06 relaxation, with a search for lower states, in our DFT code, 3 runs (54 atoms): 87 to 233 s each on 8 vCPUs (AMD EPYC, Intel Xeon).", "DD-RSH-CAM single point, with a search for lower states, in our DFT code (54 atoms): 14 s on one H200.", "DD-RSH-CAM relaxation, with a search for lower states, in our DFT code (54 atoms): 11 s on one H200.", "DD-RSH-CAM band edges of the host in our DFT code (2 atoms): 12 s on 16 vCPUs (Intel Xeon).", "DD-RSH-CAM relaxation, with a search for lower states, in our DFT code, 3 runs (54 atoms): 80 to 185 s each on 8 vCPUs (AMD EPYC).", "r²SCAN single point, with a search for lower states, in our DFT code, 3 runs (54 atoms): 20 to 34 s each on 8 vCPUs (AMD EPYC).", "r²SCAN single point of a reference in our DFT code, 2 runs (4 to 12 atoms): 3 to 4 s each on 8 vCPUs (AMD EPYC)."]}